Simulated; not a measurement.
{"formula": "K2UOS3", "space_group": "Immm", "property": "refractive index and optical absorption", "method": {"name": "r²SCAN with spin–orbit coupling, by independent particles, with the shift that would give HSE06's gap without the coupling, and without excitons, local fields or phonons", "program": "dft", "known_error": "In our tests it missed 15 measured gaps of compounds of Tl, Pb or Bi by 0.4 eV on average, mostly too low, and eight refractive indices were 4% too high."}, "notes": ["Each transition is smeared by 0.1 eV, which limits how well an onset is placed.", "The remaining notes are on the crystal's structure and ground state.", "With spin–orbit coupling a gap in r²SCAN+rVV10 is usually too narrow, so it needn't be nearer the real one than the gap without."], "caution": "Some of these results are doubtful; see the notes after them.", "values": {"refractive_index_at_long_wavelengths": 2.4, "electronic_permittivity": 5.77, "refractive_index_at_589_nm": 2.54, "refractive_index_at_589_nm_by_polarisation": {"along a": 2.49, "along b": 2.11, "along c": 2.96}, "birefringence_at_long_wavelengths": 0.485, "birefringence_at_589_nm": 0.85, "abbe_number": null, "onset_of_direct_absorption_at_1_per_μm_eV": 1.43, "onset_above_band_gap_eV": 0.09, "onset_of_direct_absorption_at_10_per_μm_eV": 2.33, "direct_absorption_at_589_nm_per_μm": 5.6, "efficiency_of_an_ideal_solar_cell_0.5_μm_thick_by_direct_absorption_percent": 31.0}, "structure": {"cell": {"a": 4.155, "b": 5.216, "c": 16.35}, "sites": [["K", "4i", 0, 0, 0.3464], ["U", "2a", 0, 0, 0], ["O", "2b", 0, 0.5, 0.5], ["S", "2d", 0.5, 0, 0.5], ["S", "4i", 0, 0, 0.1517]], "relaxed_in": "r²SCAN+rVV10", "starting_structure": "a calculated one from the Alexandria database"}, "ground_state": {"method": "r²SCAN+rVV10", "program": "dft", "energy_above_hull_meV_per_atom": 51, "magnetic_order": "none"}, "notes_on_the_results": {"notes": ["Every transition is moved up by 0.76 eV, which without the coupling would make the least direct gap 1.68 eV, as in HSE06. The coupling narrows r²SCAN's least direct gap by 0.33 eV, to 0.58 eV, which the shift makes 1.34 eV. It narrows r²SCAN's band gap by 0.33 eV, and the same change turns the 1.68 eV in HSE06 into 1.34 eV.", "The absorption at 589 nm is rough: near that height above the edge, a sum on this k-mesh without the coupling is up to 50% off the converged absorption. The absorption that is given below without the coupling is the converged one.", "Some polarisation reaches 1 per μm at 1.40 eV, and at 2.02 eV all of them do, a spread of 0.62 eV. By axis, it is first reached at 2.02 eV along a, 1.40 eV along b and 1.54 eV along c.", "Up to 8 eV, the mean ε₂, smoothed by 0.1 eV, has 5 peaks, of which the lowest in energy and the most prominent are 2.4 at 1.8 eV, 4.1 at 3.2 eV, 4.7 at 5.5 eV and 3.7 at 7.4 eV.", "Light of 589 nm lies above the direct gap, so the index there is the real part of a complex one, which we haven't tested and which can change fast with the wavelength. The mean index rises by 0.1137 from 656 to 486 nm, for an Abbe number of 13.6, which doesn't count, since the crystal absorbs at or near those wavelengths.", "Sunlight (AM1.5G) offers 34.9 mA/cm² above the band gap of 1.34 eV, of which a film 500 nm thick on a mirror, with no reflection at its front, absorbs 32.2. With only the radiative loss of a perfect absorber with that gap, a film's efficiency would be 31.0%. That is as uncertain as the absorption near the edge.", "Without the coupling, by the same functional and shift, absorption would reach 1 per μm at 1.68 eV, which is at its band gap of 1.68 eV; the spread between polarisations would be 0.68 eV; at 589 nm the absorption would be 15 per μm and the index 2.68; a film's efficiency would be 29.1%.", "With an empty 5f shell, the real absorption can begin far under HSE06's gap. UO₃'s begins about 1 eV under it (Wei et al., Chem. Sci. 16, 6744, 2025), and uranyl salts absorb from 2.5 eV (Skrodzki et al., Sci. Rep. 8, 11629, 2018), though our HSE06 gives UO₂F₂ a gap of 5.0 eV. The shift exceeds the unshifted direct gap with the coupling, so the strength of the absorption near the edge is uncertain. r²SCAN misplaces the f levels of uranium, so the transitions from or to them are unreliable.", "The remaining notes are on the crystal's structure and ground state.", "At its size, the gap in r²SCAN+rVV10 is typically 20 to 40% too narrow, by our tests, and can be under half the real one."]}, "run_times": {"this_property": ["r²SCAN single point, 2 runs (7 atoms): 9 s (64 k-points) and 14 s (240 k-points) on 4 vCPUs (AMD EPYC).", "r²SCAN single point with band energies, 2 runs (7 atoms, 120 k-points): 7 s (bands at 5 k-points) and 10 s (bands at 121 k-points) on 4 vCPUs (AMD EPYC).", "HSE06 single point with band energies (7 atoms, 100 k-points, bands at 3 k-points): 64 s on 16 vCPUs (AMD EPYC).", "r²SCAN+SOC single point with band energies (7 atoms, 80 k-points, with a search for the band edges over many further k-points): 10 s on 16 vCPUs (AMD EPYC).", "r²SCAN+SOC ground state and band symmetries (7 atoms, 6×6×6 k-mesh): 30 s on 16 vCPUs (AMD EPYC).", "r²SCAN+SOC single point with independent-particle optics (7 atoms, 243 k-points, 6,561-point k-mesh for the optics, 90 empty bands): 13 min on 32 vCPUs (AMD EPYC).", "r²SCAN single point with independent-particle optics (7 atoms, 243 k-points, 6,561-point k-mesh for the optics, 73 bands): 47 s on 16 vCPUs (AMD EPYC).", "r²SCAN single point with independent-particle optics (7 atoms, 240 k-points, 120-point k-mesh for the optics, 73 bands, k·p interpolation between the k-points): 42 s on 4 vCPUs (AMD EPYC).", "Together these used 7.8 vCPU-hours."]}}